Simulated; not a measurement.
{"series": "Ions by the loss of a monomer from the dimer of InX3, in the gas", "what_changes": "the ligand X", "about": "These values are gathered from the members' own records, and the series may have further members that aren't given here. A pair of members is compared in the methods that have both. The methods disagree on it if two put it in opposite orders, each by more than any stated margin, and it's otherwise too close to tell if one is within that margin. Signs are counted likewise. A percentage is null where the mean size is within the margin. Agreement between methods doesn't show that they're right.", "quantities": [{"quantity": "the threshold at 0 K of dissociative ionisation, in eV", "methods_and_checks": ["A threshold is the least energy that an electron has to bring for the parts at rest, with no barrier or resonance calculated, and a negative one means that the step gives out energy. Single points in PySCF, in a triple-zeta basis with diffuse functions (quadruple zeta for CCSD(T)), on ωB97X-D3(BJ) structures, with a shared spin–orbit shift and, unless the value is vertical, zero-point energy. A member may never have been made. Each ion has the lowest form that any start reached. Other isomers weren't searched for, and may lie lower. The check that follows covers only the members that are marked as within it. On 16 measured thresholds of dissociative ionisation (of halomethanes, three hydrides and three carbonyls), ωB97M-V is off by a mean of 0.25 eV (2.1%), which passes the limit of 3% that was set beforehand, as do its trends."], "members": [{"member": "e⁻ + [InH3]2 → InH3⁺ (as loosely held pieces) + InH3 + 2 e⁻ (X = H)", "note": "InH3⁺ has 1 stretched or broken In–H bond (2.45 Å). Without the long bond, its pieces are InH2 (Hirshfeld charge +0.85) and H (Hirshfeld charge +0.15). So this value isn't comparable with an intact ion's.", "ωB97M-V": 10.54, "PBE0-D3(BJ)": 10.43, "r²SCAN-D4": 10.52, "B2GP-PLYP-D3(BJ)": 10.5, "CCSD(T)": 10.57}, {"member": "e⁻ + [InF3]2 → InF3⁺ + InF3 + 2 e⁻ (X = F)", "ωB97M-V": 15.02, "PBE0-D3(BJ)": 14.73, "r²SCAN-D4": 14.68, "B2GP-PLYP-D3(BJ)": 15.3}, {"member": "e⁻ + [InCl3]2 → InCl3⁺ + InCl3 + 2 e⁻ (X = Cl)", "ωB97M-V": 12.32, "PBE0-D3(BJ)": 12.1, "r²SCAN-D4": 12.09, "B2GP-PLYP-D3(BJ)": 12.42}, {"member": "e⁻ + [InBr3]2 → InBr3⁺ + InBr3 + 2 e⁻ (X = Br)", "ωB97M-V": 11.36, "PBE0-D3(BJ)": 11.2, "r²SCAN-D4": 11.17, "B2GP-PLYP-D3(BJ)": 11.49}, {"member": "e⁻ + [InI3]2 → InI3⁺ + InI3 + 2 e⁻ (X = I)", "ωB97M-V": 10.28, "PBE0-D3(BJ)": 10.15, "r²SCAN-D4": 10.0, "B2GP-PLYP-D3(BJ)": 10.4}], "agreement": {"margin": 0.05, "all methods": {"on_each_member's_sign": {"agree": 5, "disagree": 0}, "on_each_pair's_order": {"agree": 10, "disagree": 0}}, "PBE0-D3(BJ) against ωB97M-V": {"on_each_member's_sign": {"agree": 5, "disagree": 0}, "on_each_pair's_order": {"agree": 10, "disagree": 0}, "mean_difference": -0.182, "mean_absolute_difference_as_percent_of_the_mean_size": 1.5, "mean_absolute_difference_in_changes_between_members_as_percent_of_their_mean_size": 4.0}, "r²SCAN-D4 against ωB97M-V": {"on_each_member's_sign": {"agree": 5, "disagree": 0}, "on_each_pair's_order": {"agree": 10, "disagree": 0}, "mean_difference": -0.212, "mean_absolute_difference_as_percent_of_the_mean_size": 1.8, "mean_absolute_difference_in_changes_between_members_as_percent_of_their_mean_size": 6.5}, "B2GP-PLYP-D3(BJ) against ωB97M-V": {"on_each_member's_sign": {"agree": 5, "disagree": 0}, "on_each_pair's_order": {"agree": 10, "disagree": 0}, "mean_difference": 0.118, "mean_absolute_difference_as_percent_of_the_mean_size": 1.1, "mean_absolute_difference_in_changes_between_members_as_percent_of_their_mean_size": 6.0}}}, {"quantity": "the threshold at 0 K of dissociative attachment, with the electron on what remains, in eV", "methods_and_checks": ["A threshold is the least energy that an electron has to bring for the parts at rest, with no barrier or resonance calculated, and a negative one means that the step gives out energy. Single points in PySCF, in a triple-zeta basis with diffuse functions (quadruple zeta for CCSD(T)), on ωB97X-D3(BJ) structures, with a shared spin–orbit shift and, unless the value is vertical, zero-point energy. A member may never have been made. Each ion has the lowest form that any start reached. Other isomers weren't searched for, and may lie lower. Thresholds of attachment aren't checked against measurements."], "members": [{"member": "e⁻ + [InH3]2 → InH3⁻ + InH3 (X = H)", "ωB97M-V": 0.38, "PBE0-D3(BJ)": 0.39, "r²SCAN-D4": 0.36, "B2GP-PLYP-D3(BJ)": 0.55, "CCSD(T)": 0.39}, {"member": "e⁻ + [InF3]2 → InF3⁻ + InF3 (X = F)", "ωB97M-V": -0.39, "PBE0-D3(BJ)": -0.53, "r²SCAN-D4": -0.44, "B2GP-PLYP-D3(BJ)": -0.35}, {"member": "e⁻ + [InCl3]2 → InCl3⁻ + InCl3 (X = Cl)", "ωB97M-V": -1.12, "PBE0-D3(BJ)": -1.17, "r²SCAN-D4": -1.21, "B2GP-PLYP-D3(BJ)": -1.0}, {"member": "e⁻ + [InBr3]2 → InBr3⁻ + InBr3 (X = Br)", "ωB97M-V": -1.25, "PBE0-D3(BJ)": -1.27, "r²SCAN-D4": -1.37, "B2GP-PLYP-D3(BJ)": -1.08}, {"member": "e⁻ + [InI3]2 → InI3⁻ + InI3 (X = I)", "ωB97M-V": -1.42, "PBE0-D3(BJ)": -1.4, "r²SCAN-D4": -1.62, "B2GP-PLYP-D3(BJ)": -1.13}], "agreement": {"margin": 0.05, "all methods": {"on_each_member's_sign": {"agree": 5, "disagree": 0}, "on_each_pair's_order": {"agree": 9, "disagree": 0, "too_close_to_tell": 1}}, "PBE0-D3(BJ) against ωB97M-V": {"on_each_member's_sign": {"agree": 5, "disagree": 0}, "on_each_pair's_order": {"agree": 10, "disagree": 0}, "mean_difference": -0.036, "mean_absolute_difference_as_percent_of_the_mean_size": 5.3, "mean_absolute_difference_in_changes_between_members_as_percent_of_their_mean_size": 8.5}, "r²SCAN-D4 against ωB97M-V": {"on_each_member's_sign": {"agree": 5, "disagree": 0}, "on_each_pair's_order": {"agree": 10, "disagree": 0}, "mean_difference": -0.096, "mean_absolute_difference_as_percent_of_the_mean_size": 10.5, "mean_absolute_difference_in_changes_between_members_as_percent_of_their_mean_size": 9.6}, "B2GP-PLYP-D3(BJ) against ωB97M-V": {"on_each_member's_sign": {"agree": 5, "disagree": 0}, "on_each_pair's_order": {"agree": 9, "disagree": 0, "too_close_to_tell": 1}, "mean_difference": 0.158, "mean_absolute_difference_as_percent_of_the_mean_size": 17.3, "mean_absolute_difference_in_changes_between_members_as_percent_of_their_mean_size": 12.3}}}]}